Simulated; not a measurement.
{"formula": "Cs2Cu2TiSe4", "space_group": "P4_2/mcm", "property": "electronic permittivity and Born charges", "method": {"name": "HSE06 perturbation theory, with the ions held, on the structure from r²SCAN+rVV10", "program": "dft", "known_error": "In our tests of HSE06 on 19 crystals without moments, the electronic permittivity was typically 2% from the measured one, and at worst 35% too low."}, "notes": ["The indices and the reflectance, at normal incidence, hold well below the gap and above the vibrations, and the polarisability is by Clausius and Mossotti's relation. A single permittivity is a mean over directions, and the single index and the reflectance follow from the mean electronic permittivity. The principal indices are listed lowest first, and the birefringence is their spread.", "Tensors have x along a and y in the plane of a and b, and a Born tensor is that of the atom at its site's listed position, with a row for each direction of the field.", "The structure's stability wasn't tested in HSE06.", "The remaining notes are on the crystal's structure and ground state.", "r²SCAN+rVV10 puts Cu's and Ag's filled d levels too high, so such a compound's gap is typically 0.6 to 1.1 eV too narrow, and can close."], "values": {"electronic_permittivity": 5.24, "refractive_index": 2.29, "principal_refractive_indices": [2.136, 2.362, 2.362], "birefringence": 0.226, "reflectance_below_the_gap": 0.154, "electronic_polarisability_Å3_per_formula_unit": 33.8, "electronic_permittivity_tensor": [[5.58, 0, 0], [0, 5.58, 0], [0, 0, 4.56]], "born_charges_e": [{"site": "Cs", "mean": 1.47, "tensor": [[1.25, 0.01, 0], [0.01, 1.25, 0], [0, 0, 1.92]]}, {"site": "Cu", "mean": 0.43, "tensor": [[0.59, 0, 0], [0, 0.43, 0], [0, 0, 0.26]]}, {"site": "Ti", "mean": 2.14, "tensor": [[2.56, 0, 0], [0, 2.56, 0], [0, 0, 1.3]]}, {"site": "Se", "mean": -1.49, "tensor": [[-1.52, -0.34, -0.83], [-0.34, -1.52, -0.83], [-0.47, -0.47, -1.42]]}]}, "structure": {"cell": {"a": 5.815, "c": 14.292}, "sites": [["Cs", "4i", 0.2592, 0.2592, 0], ["Cu", "4e", 0, 0.5, 0.25], ["Ti", "2b", 0, 0, 0.25], ["Se", "8o", 0.242, 0.242, 0.3439]], "relaxed_in": "r²SCAN+rVV10", "starting_structure": "a measured one from the Crystallography Open Database"}, "ground_state": {"method": "r²SCAN+rVV10", "program": "dft", "energy_above_hull_meV_per_atom": 0, "magnetic_order": "none"}, "run_times": {"this_property": ["HSE06 single point (18 atoms, 18 k-points): 13 s on 16 vCPUs (AMD EPYC).", "HSE06 DFPT permittivity and Born charges with their ground state (18 atoms, 18 k-points, further k-points of its own for the field's response): 2.6 min on 32 vCPUs (Intel Xeon).", "Together these used 86 vCPU-minutes."]}}